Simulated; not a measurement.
{"formula": "ZnTiF6", "space_group": "R-3", "property": "point defect", "of": {"defect": "Ta on Ti's site"}, "method": {"name": "r²SCAN supercell at one k-point, searched from several starting structures in PBEsol, relaxed in VASP, given its energies by single points in our DFT code, corrected for its size, and set against HSE06's band edges", "program": "VASP 6.6.1 for the supercells' structures, with our DFT code for their energies, our DFT code for the band edges and the permittivity, and pydefect 0.10.1 for the correction", "known_error": "Twenty donors' levels were 0.15 eV from measured ones on average, but the seven deeper than 0.1 eV were 0.4 off and the worst 1.4; formation energies were 0.5 eV off for Schottky and Frenkel pairs, nearly all in halides, and a like calculation of neutral oxygen vacancies was 0.8 eV off. All those tests but the oxygen vacancies' had VASP's energies for the supercells, and not our DFT code's. The cells weren't relaxed again in our DFT code, which would usually change the energies only slightly. A capture's relaxation and emission peak are more sensitive to that."}, "notes": ["Charges from +1 to −1 were calculated, in a supercell of 64 atoms whose images lie 10.3 Å apart. There, at one mean-value k-point, away from Γ, VASP relaxed ten defect structures with PBEsol, and then, with r²SCAN, the best at each charge that the defect held. A relaxation stops, often at its first step in the second functional, once it is predicted to gain under 4 meV more in the first or 8 meV in the second, and that gain is counted. One that runs out of steps may have up to 50 meV left. The size correction (after Kumagai and Oba) uses a static permittivity of 8.3 to 9.2 by axis.", "Spin–orbit coupling is left out, though it is strong in the 5d shell of Ta, so any level or spin that involves that shell is less sure.", "The remaining notes are on the crystal's structure and ground state.", "The gap of a halide in r²SCAN is typically 25 to 35% too narrow, by our tests."], "caution": "Some of these results are doubtful; see the notes after them.", "values": {"host_band_gap_eV": 6.54, "stable_charges": [1, 0], "further_charges_may_be_stable": true, "transition_levels": [{"charges": "+1/0", "above_valence_band_eV": 4.94, "below_conduction_band_eV": 1.6, "kind": "electron localised at the defect"}], "formation_energy_with_fermi_level_at_valence_band_top_eV": {"+1": -5.37, "0": -0.43}, "formation_energy_with_fermi_level_in_mid_gap_eV": -2.1, "growth_for_these_energies": {"favours_the_defect": "most", "chemical_potentials_from_elements_at_0_K_eV": {"Ta": -1.58, "Ti": -2.92}, "in_equilibrium_with": ["elemental Zn", "solid ZnTa₂F₁₂ (structure by analogy)"]}, "unpaired_electrons": {"+1": 0, "0": 1}, "capture_of_a_carrier": {"charge_before": 0, "captures": "hole", "zero_phonon_line_eV": 4.94, "relaxation_energy_eV": 1.14, "mean_phonon_energy_meV": 66, "huang_rhys_factor": 17.3, "classical_barrier_to_nonradiative_capture_eV": 3.16, "emission_peak_if_radiative_eV": 3.8, "emission_width_at_300_K_eV": 0.7}}, "structure": {"cell": {"a": 5.147, "c": 13.513}, "sites": [["Zn", "3a", 0, 0, 0], ["Ti", "3b", 0, 0, 0.5], ["F", "18f", 0.0135, 0.4004, 0.2468]], "relaxed_in": "r²SCAN", "starting_structure": "a calculated one from the Materials Project"}, "ground_state": {"method": "r²SCAN", "program": "our DFT code", "energy_above_hull_meV_per_atom": 0, "magnetic_order": "none"}, "notes_on_the_results": {"notes": ["Its formation energy is below zero at every Fermi level, so either the crystal takes up this defect in bulk, or a competing phase that would limit it isn't listed.", "Aligned by the mean electrostatic potential, HSE06's valence-band top lies 1.31 eV below r²SCAN's, and its conduction-band bottom 0.67 eV above r²SCAN's, whose gap is 4.56 eV with the supercell's settings. Unless it is said below, a deep level stays put while those edges move, so its depth changes by that edge's shift.", "The formation energies and levels are from single points in our DFT code with r²SCAN, at the same k-point, on the structures that VASP relaxed: the perfect cell's and the defect's at a charge of +1, and also as the trapped electron distorts it. The elements' energies are our DFT code's too, as the chemical potentials are. The structures, the spins, the orbitals that decide which states count and the relaxation that follows a capture are VASP's. So are r²SCAN's own gap and band edges above, and the energy by which the perfect crystal traps a carrier, which therefore compares only roughly with the energies here.", "At the level (+1/0) the electron is localised on a single Ti (one with 6 F neighbours). Its energy is taken from the orbital that it fills, in the distorted cell with that orbital empty, since r²SCAN would spread it out, and moves with the conduction-band bottom from r²SCAN to HSE06. It isn't known whether the defect can turn negative, since no starting structure put a second electron into the first one's distortion.", "At a charge of +1, it has 6 F at 1.91 Å, where Ti had 6 F at 1.87 Å. At a charge of 0 the defect has the localised electron. 89% of its orbital is on one Ti. The Ti's 6 bonds to F, of 1.88 Å, lengthen by between 0.04 and 0.10 Å.", "At a charge of 0 the defect can capture a hole from the valence-band top, which frees 4.94 eV. The atoms then move, by 2.0 amu^½ Å in mass-weighted distance, and give 1.14 eV to phonons, so the emission peaks at 3.80 eV. Of that relaxation, 0.49 eV is the correction for the cell's size, mostly for the ions' polarisation beyond it. The motion and its forces are only those within the cell. By the forces that set off that motion, the phonons' mean energy is 66 meV, and so the Huang–Rhys factor is 17. That makes the band 0.65 eV wide at half its height in the cold, and 0.70 eV at 300 K. The two states' parabolas cross 3.2 eV up, which is the classical barrier to capture without light. Any error in HSE06's gap passes into these energies. Stiff modes rule the phonons' mean energy, so the Huang–Rhys factor is a lower bound. This isn't the light of a transition within Ta's own d or f shells, which wasn't calculated. The hole is taken from its band's edge, though by this method it first traps itself in this crystal, by 1.22 eV, which would lower the zero-phonon line by as much. In our tests in GaN, this method's emission peaks were 0.15 to 0.9 eV too low.", "Where Ta has a partly filled d or f shell, its levels are less sure, since r²SCAN misplaces such a shell. At a charge of −1 the extra electrons spread widely from each of the search's usual starting structures that settled in PBEsol, whose conduction band lies too low. A DX centre isn't ruled out.", "By this method an electron also traps itself in the perfect crystal, by 1.21 eV, so no more than the rest of its depth binds it to the defect.", "F₂ is taken as no richer than at 1000 K and 1 bar, and all else is at 0 K. With the Fermi level less than 5.37 eV above the valence-band top its energy is below zero, so it would form until it had pushed the Fermi level back.", "Only the nearest neighbours are listed, so longer bonds may be left out. HSE06 often makes so wide a gap too narrow, by a few tenths of an eV or, in the widest, by over 2 eV, so levels may lie further from one edge or both than is given, and one just inside the true gap may be missed. The edges' error also passes into the formation energies of charged states, and of those with a shallow or localised carrier.", "The remaining notes are on the crystal's structure and ground state.", "An estimate puts this formula's other structure higher. It rests on a stored DFT result in ABINIT's r²SCAN, shifted by a fit to the scale of our DFT code's r²SCAN. Only the shift depends on a structure that a learned potential relaxed."]}, "run_times": {"this_property": ["Our DFT code, r²SCAN single point (8 atoms, 98 k-points): 4 s on 4 vCPUs (AMD EPYC).", "Our DFT code, HSE06 single point (8 atoms, 4×4×4 k-mesh): 8 s on 16 vCPUs (AMD EPYC).", "Our DFT code, r²SCAN single point with band energies (8 atoms, 6×6×6 k-mesh, bands at 4 k-points): 6 s on 4 vCPUs (Intel Xeon).", "Our DFT code, r²SCAN DFPT Γ-point phonons, permittivity and Born charges with their ground state (8 atoms, 98 k-points, further k-points of its own for the field's response): 15 s on 16 vCPUs (AMD EPYC).", "pydefect, finite-size charge corrections, 15 runs: 2 to 4 s each on 4 vCPUs (AMD EPYC), summing to 37 s.", "Our DFT code, r²SCAN single point, 3 runs (64 atoms, 1 k-point): from 27 s (charged cell) to 30 s on 4 vCPUs (Intel Xeon), summing to 84 s.", "Our DFT code, r²SCAN single point with band energies (8 atoms, 6×6×6 k-mesh, bands at 18 k-points): 8 s on 4 vCPUs (Intel Xeon).", "Its runs, timed or not, include those on the perfect crystal, and any on an element, but not those behind its hull of competing phases."]}}